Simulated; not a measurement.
{"formula": "Nb4AuSiC2", "space_group": "P-6m2", "property": "orbital make-up of the electronic states", "method": {"name": "r²SCAN, with Löwdin's projections of the states", "program": "our DFT code", "known_error": "In our tests on 61 crystals, our DFT code and VASP agreed within 0.05 eV on a centre and 1 point on a share nine times in ten, but another choice of orbitals often changes a share by 10 to 60% of itself, and typically moves a centre by 0.1 eV, or by 0.3 for an early metal's d and 0.7 for a metal's p."}, "notes": ["Our DFT code projects the states on free atoms' orbitals, made orthogonal by Löwdin's method, and our own script averages over energy, so counts and shares are approximate.", "A shell's centre is the mean energy of the middle 80% of its filled states, over all its element's atoms, and its marks are the means around their 10% and 90% points. Its count includes its share of the bonds, so a formally empty shell has one too.", "Energies are from the Fermi level, and states are counted down to −12 eV, or −17 for Nb 4d, Si 3p and C 2p. A shell may have gaps between its marks, so its centre is a mean and needn't be a level. Weight in a distant band can pull a mark far out, and the centre too.", "Densities of states are of both spins, and are converged to about 5%, except beside narrow peaks and in dips. Those at the Fermi level are averaged over about 0.1 eV, so beside a steep edge they take in its tail.", "The rest of the states lies in shells that aren't named, such as most elements' outer s, or in no orbital, as between the atoms. Most metals' empty p shells aren't projected on, so their neighbours' counts and shares take in part of that weight.", "These states are calculated without spin–orbit coupling, which would split Au 5d."], "structure": {"cell": {"a": 3.22, "c": 12.917}, "sites": [["Nb", "2g", 0, 0, 0.3536], ["Nb", "2h", "1/3", "2/3", 0.172], ["Au", "1a", 0, 0, 0], ["Si", "1d", "1/3", "2/3", 0.5], ["C", "2i", "2/3", "1/3", 0.2596]], "relaxed_in": "r²SCAN", "starting_structure": "a calculated one from the Open Quantum Materials Database"}, "values": {"filled_shells": {"Nb 4d": {"electrons_per_atom": 4.1, "centre_eV": -3.33, "lower_mark_eV": null, "upper_mark_eV": -0.7}, "Au 5d": {"electrons_per_atom": 9.5, "centre_eV": -4.78, "lower_mark_eV": -5.9, "upper_mark_eV": -3.1}, "Si 3p": {"electrons_per_atom": 2.7, "centre_eV": -3.22, "lower_mark_eV": -6.5, "upper_mark_eV": -0.9}, "C 2p": {"electrons_per_atom": 3.2, "centre_eV": -4.64, "lower_mark_eV": -6.1, "upper_mark_eV": -3.2}}, "states_at_the_fermi_level_per_eV_per_atom": 0.48, "mean_states_per_eV_per_atom_in_ranges_from_the_fermi_level": {"−1.5 to 0 eV": 0.49, "−0.3 to 0 eV": 0.36, "0 to 0.3 eV": 0.58, "0 to 1.5 eV": 0.49}, "shares_at_the_fermi_level_percent": {"Nb 4d": 64, "Si 3p": 12, "C 2p": 8, "Au 5d": 6, "the rest": 10}, "states_at_the_fermi_level_per_eV_per_atom_of_its_element": {"Nb 4d": 0.61, "Au 5d": 0.22, "Si 3p": 0.47, "C 2p": 0.15}}, "ground_state": {"method": "r²SCAN", "program": "our DFT code", "energy_above_hull_meV_per_atom": 100, "magnetic_order": "none"}, "notes_on_the_results": {"notes": ["Part of Nb 4d lies far down, among the s bands, which pull its lower mark down to −7.9 eV, so that isn't given as a value.", "Within 1.5 eV of the Fermi level the density of states, per eV and atom and averaged over about 0.1 eV, is highest (0.65) at −1.05 eV. Within 1.5 eV of the Fermi level it is lowest (0.31) at +0.50 eV."]}, "run_times": {"this_property": ["Our DFT code, r²SCAN single point with density of states (8 atoms, 507 k-points, 2,645-point k-mesh for the density of states): 32 s on 4 vCPUs (AMD EPYC)."]}}